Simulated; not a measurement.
{"formula": "BaB2Se4", "space_group": "Cccm", "property": "point defect", "of": {"defect": "Se vacancy", "site": ["Se", "8k", 0.25, 0.25, 0.1393]}, "method": {"name": "HSE06 supercell at one k-point, with the atoms held where r²SCAN+rVV10 left them after a search in PBEsol, and corrected for its size", "program": "VASP 6.6.1, with our DFT code for the band gap and the permittivities, and pydefect 0.10.1 for the correction", "known_error": "Seven anion vacancies' levels were 0.5 eV from measured ones on average."}, "notes": ["The remaining notes are on the crystal's structure and ground state.", "The crystal lies 16 meV per atom above another structure of this formula, one built by analogy with a form of BaB₂S₄, in space group Cc.", "The gap in r²SCAN+rVV10 is typically 20 to 30% too narrow, by our tests."], "caution": "Some of these results are doubtful; see the notes after them.", "values": {"host_band_gap_eV": 2.54, "stable_charges": [2, 0], "further_charges_may_be_stable": true, "transition_levels": [{"charges": "+2/0", "above_valence_band_eV": 1.13, "below_conduction_band_eV": 1.41}]}, "structure": {"cell": {"a": 5.542, "b": 11.079, "c": 11.089}, "sites": [["Ba", "4a", 0, 0, 0.25], ["B", "8l", 0.0002, 0.2517, 0], ["Se", "8k", 0.25, 0.25, 0.1393], ["Se", "8l", 0.2495, 0.8894, 0]], "relaxed_in": "r²SCAN+rVV10", "starting_structure": "a calculated one, made by putting other elements into a structure from the Materials Project or the Crystallography Open Database and relaxing it with the learned potential PET-OMat"}, "ground_state": {"method": "r²SCAN+rVV10", "program": "our DFT code", "energy_above_hull_meV_per_atom": 16, "magnetic_order": "none"}, "notes_on_the_results": {"notes": ["Charges from +2 to 0 were calculated, in a supercell of 56 atoms whose images lie 11.1 Å apart. There, at one mean-value k-point, away from Γ, VASP relaxed eight defect structures with PBEsol, and then, with r²SCAN+rVV10, the best at each charge that the defect held. A relaxation stops, often at its first step in the second functional, once it is predicted to gain under 4 meV more in the first or 8 meV in the second, and that gain is counted. One that runs out of steps may have up to 50 meV left. The size correction (after Kumagai and Oba) uses a static permittivity of 7.5 to 9.9 by axis. Of two sites it is on the one that is lowest at a charge of +2, by 0.03 eV in PBEsol. Its other charges were started only there, and on another site its levels may differ.", "VASP then ran HSE06 on three of the defect's structures and on the perfect cell, with the atoms held. Those are the states that were stable in r²SCAN or might become so, and the hybrid hasn't tested any other charge. The valence-band top is the perfect cell's highest level, moved by r²SCAN's step from its k-point to the true top, and the gap of 2.5 eV is HSE06's by our DFT code.", "As the Fermi level rises through the gap, the defect's charge goes from +2 to 0. (+2/0) lies 1.13 eV above the valence-band top and 1.41 eV below the conduction-band bottom. It takes more than one electron at once, but there the charge +1 lies 0.07 eV higher, so near that a negative U isn't shown. No negative state was found to be stable in the gap.", "Counting from the valence-band top, the study from r²SCAN+rVV10's energies, in the same gap, has (+2/0) at 1.00 eV.", "At a charge of +2, its 2 nearest B (at first 2.07 Å away) move about 0.45 Å outwards. At a charge of 0, its 2 nearest B (at first 2.07 Å away) move about 0.2 Å inwards.", "No run was made at a negative charge, since the search stops where PBEsol shows no level of the defect's own for more electrons, so such a state isn't ruled out.", "HSE06 often makes so wide a gap too narrow, by a few tenths of an eV or, in the widest, by over 2 eV, so levels may lie further from one edge or both than is given, and one just inside the true gap may be missed."]}, "run_times": {"this_property": ["Our DFT code, r²SCAN single point, 2 runs (14 atoms): 9 s (24 k-points) and 20 s (144 k-points) on 4 vCPUs (AMD EPYC).", "Our DFT code, r²SCAN single point with band energies (14 atoms, 24 k-points, bands at 56 k-points): 12 s on 16 vCPUs (AMD EPYC).", "Our DFT code, r²SCAN single point with band energies, 2 runs (14 atoms): 12 s (81 k-points, bands at 4 k-points) and 13 s (24 k-points, bands at 8 k-points) on 4 vCPUs.", "Our DFT code, HSE06 single point with band energies (14 atoms, 24 k-points, bands at 1 k-point): 96 s on 16 vCPUs (Intel Xeon).", "Our DFT code, r²SCAN DFPT Γ-point phonons, permittivity and Born charges with their ground state (14 atoms, 48 k-points, further k-points of its own for the field's response): 2.6 min on 16 vCPUs (Intel Xeon).", "pydefect, finite-size charge corrections, 9 runs: 2 to 3 s each on 4 vCPUs, summing to 21 s.", "Its runs, timed or not, include those on the perfect crystal, and the semilocal search for the defect's structures."]}}